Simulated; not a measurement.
{"formula": "KHF2", "space_group": "I4/mcm", "property": "point defect", "of": {"defect": "S on F's site"}, "method": {"name": "r²SCAN supercell at one k-point, searched from several starting structures in PBEsol, relaxed in VASP, given its energies by single points in our DFT code, corrected for its size, and set against HSE06's band edges", "program": "VASP 6.6.1 for the supercells' structures, with our DFT code for their energies, our DFT code for the band edges and the permittivity, and pydefect 0.10.1 for the correction", "known_error": "Twenty-four acceptors' levels were 0.26 eV from measured ones on average, and mostly too deep; formation energies were 0.5 eV off for Schottky and Frenkel pairs, nearly all in halides, and a like calculation of neutral oxygen vacancies was 0.8 eV off. All those tests but the oxygen vacancies' had VASP's energies for the supercells, and not our DFT code's. The cells weren't relaxed again in our DFT code, which would usually change the energies only slightly. A capture's relaxation and emission peak are more sensitive to that."}, "notes": ["Charges from +3 to −1 were calculated, in a supercell of 64 atoms whose images lie 10.4 Å apart. There, at one mean-value k-point, away from Γ, VASP relaxed 16 defect structures with PBEsol, and then, with r²SCAN, the best at each charge that the defect held. A relaxation stops, often at its first step in the second functional, once it is predicted to gain under 4 meV more in the first or 8 meV in the second, and that gain is counted. One that runs out of steps may have up to 50 meV left. The size correction (after Kumagai and Oba) uses a static permittivity of 4.5 to 6.9 by axis.", "The remaining notes are on the crystal's structure and ground state.", "The gap of a halide in r²SCAN is typically 25 to 35% too narrow, by our tests."], "values": {"host_band_gap_eV": 9.4, "stable_charges": [3, 2, 1, 0, -1], "further_charges_may_be_stable": true, "transition_levels": [{"charges": "+3/+2", "above_valence_band_eV": 3.11, "below_conduction_band_eV": 6.29}, {"charges": "+2/+1", "above_valence_band_eV": 3.24, "below_conduction_band_eV": 6.16}, {"charges": "+1/0", "above_valence_band_eV": 4.04, "below_conduction_band_eV": 5.36}, {"charges": "0/-1", "above_valence_band_eV": 5.15, "below_conduction_band_eV": 4.25}], "formation_energy_with_fermi_level_at_valence_band_top_eV": {"+3": null, "+2": -4.6, "+1": null, "0": 2.67, "-1": 7.83}, "formation_energy_with_fermi_level_in_mid_gap_eV": 2.67, "growth_for_these_energies": {"favours_the_defect": "most", "chemical_potentials_from_elements_at_0_K_eV": {"S": 0.0, "F": -3.14}, "in_equilibrium_with": ["H₂ gas at 1000 K and 1 bar", "elemental S", "solid KF from the Materials Project"]}, "unpaired_electrons": {"+3": null, "+2": 1, "+1": null, "0": 1, "-1": 0}, "capture_of_a_carrier": {"charge_before": -1, "captures": "hole", "zero_phonon_line_eV": 5.15, "relaxation_energy_eV": 1.63, "mean_phonon_energy_meV": 82, "huang_rhys_factor": 19.9, "classical_barrier_to_nonradiative_capture_eV": 1.91, "emission_peak_if_radiative_eV": 3.53, "emission_width_at_300_K_eV": 0.9}}, "structure": {"cell": {"a": 5.615, "c": 6.731}, "sites": [["K", "4a", 0, 0, 0.25], ["H", "4d", 0, 0.5, 0], ["F", "8h", 0.1434, 0.6434, 0]], "relaxed_in": "r²SCAN", "starting_structure": "a measured one from the Crystallography Open Database"}, "ground_state": {"method": "r²SCAN", "program": "our DFT code", "energy_above_hull_meV_per_atom": 0, "magnetic_order": "none"}, "notes_on_the_results": {"notes": ["Aligned by the mean electrostatic potential, HSE06's valence-band top lies 1.09 eV below r²SCAN's, and its conduction-band bottom 0.31 eV above r²SCAN's, whose gap is 7.99 eV with the supercell's settings. Unless it is said below, a deep level stays put while those edges move, so its depth changes by that edge's shift.", "The formation energies and levels are from single points in our DFT code with r²SCAN, at the same k-point, on the structures that VASP relaxed: the perfect cell's and the defect's at charges of +3, +2, +1, 0 and −1. The elements' energies are our DFT code's too, as the chemical potentials are. The structures, the spins, the orbitals that decide which states count and the relaxation that follows a capture are VASP's. So are r²SCAN's own gap and band edges above, and the energy by which the perfect crystal traps a carrier, which therefore compares only roughly with the energies here.", "At a charge of −1, it has 1 H at 1.37 Å, where F had 1 H at 1.14 Å, and one F atom has moved 0.7 Å away from the defect's site. At a charge of 0, with one unpaired electron and 83% of the atoms' spin on one S, it has 1 H at 1.55 Å, where F had 1 H at 1.14 Å. At a charge of +1, it has 1 H at 1.59 Å and 1 F at 1.71 Å, where F had 1 H at 1.14 Å, and lies 0.4 Å off the site, and one H atom has moved 1.1 Å off its site. At a charge of +2, with one unpaired electron and 75% of the atoms' spin on one S, it has 1 F at 1.62 Å, where F had 1 H at 1.14 Å (of which 1 H is now 3.87 Å away), and lies 0.5 Å off the site, and one H atom has moved 3.6 Å away from the defect's site. At a charge of +3, it has 2 F at 1.66 Å, where F had 1 H at 1.14 Å (of which 1 H is now 3.63 Å away), and lies 0.9 Å off the site, and one H atom has moved 3.6 Å away from the defect's site.", "At a charge of −1 the defect can capture a hole from the valence-band top, which frees 5.15 eV. The atoms then move, by 2.7 amu^½ Å in mass-weighted distance, and give 1.63 eV to phonons, so the emission peaks at 3.53 eV. Of that relaxation, 0.77 eV is the correction for the cell's size, mostly for the ions' polarisation beyond it. The motion and its forces are only those within the cell. By the forces that set off that motion, the phonons' mean energy is 82 meV, and so the Huang–Rhys factor is 20. That makes the band 0.86 eV wide at half its height in the cold, and 0.90 eV at 300 K. The two states' parabolas cross 1.9 eV up, which is the classical barrier to capture without light. Any error in HSE06's gap passes into these energies. Stiff modes rule the phonons' mean energy, so the Huang–Rhys factor is a lower bound. The hole is taken from its band's edge, though by this method it first traps itself in this crystal, by 2.24 eV, which would lower the zero-phonon line by as much. In our tests in GaN, this method's emission peaks were 0.15 to 0.9 eV too low.", "F₂ and H₂ are taken as no richer than at 1000 K and 1 bar, and all else is at 0 K. With the Fermi level near enough to the valence-band top, or less than 1.57 eV below the conduction-band bottom, its energy is below zero, so it would form until it had pushed the Fermi level back. The supercell's shape and volume were held, and the strain around this S reaches its images, so the formation energies may be too high or too low.", "The size correction reaches 3.4 eV, so the energy at a charge of +3 and +2 is less sure. The charge +2 is stable by only 0.06 eV, which is within this method's error, so it may not be stable at all. No charge more positive than +3 was calculated, though it may reach one, so a level may be missing, and the formation energy too high. Only the nearest neighbours are listed, so longer bonds may be left out. HSE06 often makes so wide a gap too narrow, by a few tenths of an eV or, in the widest, by over 2 eV, so levels may lie further from one edge or both than is given, and one just inside the true gap may be missed. The edges' error also passes into the formation energies of charged states, and of those with a shallow or localised carrier.", "At one or more charges, the potentials at the distant atoms, on which the correction for the supercell's size is aligned, disagree among themselves. So that correction is unusually uncertain there, and the values that it's likeliest to spoil aren't given.", "With two or more holes, this defect may have a lower structure than the search found, since the atoms around it can then bond or move in more ways than were tried. So the values that this is likeliest to change aren't given, and the others are for the structures that were found."]}, "run_times": {"this_property": ["Our DFT code, r²SCAN single point (8 atoms, 5×5×5 k-mesh): 5 s on 4 vCPUs (AMD EPYC).", "Our DFT code, HSE06 single point with band energies, 2 runs (8 atoms, 75 k-points): 11 s (bands at 1 k-point) and 13 s (bands at 2 k-points) on 16 vCPUs (AMD EPYC).", "Our DFT code, r²SCAN single point with band energies (8 atoms, 6×6×6 k-mesh, bands at 4 k-points): 6 s on 4 vCPUs (AMD EPYC).", "Our DFT code, r²SCAN DFPT Γ-point phonons, permittivity and Born charges with their ground state (8 atoms, 5×5×5 k-mesh, further k-points of its own for the field's response): 14 s on 16 vCPUs (AMD EPYC).", "pydefect, finite-size charge corrections, 19 runs: 2 to 3 s each on 4 vCPUs (AMD EPYC), summing to 46 s.", "Our DFT code, r²SCAN single point, 6 runs (64 atoms, 1 k-point): from 30 s (charged cell) to 57 s (spin-polarised) on 4 vCPUs (Intel Xeon), summing to 4.0 min.", "Its runs, timed or not, include those on the perfect crystal, and any on an element, but not those behind its hull of competing phases."]}}